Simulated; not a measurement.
{"formula": "MgAgGa4", "space_group": "P2/m", "property": "Bader charges", "method": {"name": "r²SCAN, with Bader's analysis of the density", "program": "our DFT code", "known_error": "In our tests on over 100 crystals, our DFT code's and VASP's mean charges of an element differed by 0.01 e in the median, and by about 0.3 e at most, in perchlorates, where our DFT code's match a calculation with all the electrons."}, "notes": ["Sites are numbered by element in the order of the structure's list, and are given only where an element's atoms differ by 0.05 e or more.", "A Bader charge is not an oxidation state: in a salt it's usually smaller, and in an alloy it also counts how the atoms share the space.", "Our own script averages the atoms' charges, and gives any maximum of the density on a bond between two like atoms of a non-metal or metalloid to those atoms.", "Electrons between the atoms, as in an electride, count as an atom's unless the density has a maximum there."], "structure": {"cell": {"a": 3.966, "b": 3.101, "c": 8.694, "beta": 90.73}, "sites": [["Mg", "1a", 0, 0, 0], ["Ag", "1h", 0.5, 0.5, 0.5], ["Ga", "2m", 0.0003, 0, 0.6635], ["Ga", "2n", 0.4999, 0.5, 0.8232]], "relaxed_in": "r²SCAN", "starting_structure": "a calculated one from the Alexandria database"}, "values": {"mean_charges_e": {"Mg": 1.53, "Ag": -0.22, "Ga": -0.33}, "charges_of_unlike_sites_e": {"Ga1": -0.06, "Ga2": -0.6}, "mean_basin_volumes_Å3": {"Mg": 6.6, "Ag": 18.7, "Ga": 20.4}}, "ground_state": {"method": "r²SCAN", "program": "our DFT code", "energy_above_hull_meV_per_atom": 108, "magnetic_order": "none"}, "run_times": {"this_property": ["Our DFT code, r²SCAN single point with Bader charges (6 atoms, 792 k-points): 32 s on 4 vCPUs (AMD EPYC)."]}}